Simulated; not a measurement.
{"formula": "ZrB12", "space_group": "Fm-3m", "property": "the elastic constants, and the bulk, shear and Young's moduli", "method": {"name": "small strains, starting from the crystal as relaxed in r²SCAN+D4", "program": "our DFT code", "run_in": "r²SCAN+D4", "as_run": ["Our DFT code strained the relaxed crystal, in r²SCAN+D4."], "in_general": "The cell is strained slightly along each independent direction, its atoms are relaxed, and the elastic constants are read from the stresses, in the ground state's own method and magnetic order. The moduli are Hill's means for a dense polycrystal at 0 K. They say how a perfect crystal gives at first, and nothing of when it yields or breaks. Our DFT code, VASP or ABINIT gives the forces and stresses, and our own scripts fit the constants to them. Outside our DFT code they also relax the atoms, and they correct VASP's stress for its cutoff."}, "notes": ["Our DFT code strained the relaxed crystal, in r²SCAN+D4."], "values": {"bulk_modulus_in_GPa": 243, "shear_modulus_in_GPa": 220, "Young's_modulus_in_GPa": 506}, "structure": {"cell": {"a": 7.374}, "sites": [["Zr", "4a", 0, 0, 0], ["B", "48i", 0.5, 0.1696, 0.1696]], "relaxed_in": "r²SCAN+D4", "starting_structure": "a measured one from the Crystallography Open Database"}, "notes_on_the_results": {"notes": ["Elastic constants in GPa (atoms relaxed under strains of about 2%): C₁₁ = 456, C₁₂ = 136, C₄₄ = 272.", "A polycrystal, by Hill's mean: bulk modulus 243 GPa, shear modulus 220 GPa, Young's modulus 506 GPa, Poisson's ratio 0.15.", "A scan of these strained cells with the program dftd4 found no sharp step in D4."]}, "run_times": {"this_calculation": ["Our DFT code, r²SCAN+D4 relaxation in a fixed cell for the elastic constants, 3 runs (13 atoms, 13×13×13 k-mesh): from 4 s (3 steps) to 17 s (5 steps) on 16 vCPUs (AMD EPYC), summing to 34 s.", "dftd4, D4 dispersion coefficients under strain (13 atoms): 2 s on 4 vCPUs (AMD EPYC).", "Together these used 9.2 vCPU-minutes."]}}